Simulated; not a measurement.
{"formula": "PbS2", "space_group": "I4/mcm", "property": "Seebeck coefficient against doping and temperature", "of": {"carriers": "electrons"}, "method": {"name": "Boltzmann equation at a constant relaxation time, on r²SCAN's bands with spin–orbit coupling", "program": "The DFT code and BoltzTraP2 26.3.1", "known_error": "In our tests on six undoped semimetals at 300 K, it had the wrong sign in four, and missed the measured coefficients by 9 to 177 μV/K. In later tests with the DFT code on ScAs and WSi₂, whose bands overlap by over 1 eV, it had the right signs, and missed their small coefficients by up to 7 μV/K. In our tests on 18 doped crystals with gaps under 1 eV in r²SCAN, it missed 76 measured coefficients by 24 μV/K in the median, and nine in ten by under 100."}, "notes": ["BoltzTraP2 interpolated the bands from 242 k-points that symmetry leaves distinct, and misses further points near the edges by about 2 meV.", "Each mass is that of one parabolic band with as many electrons and the same conductivity or Seebeck coefficient. Those are of the electrons alone, and count the undoped crystal's own among them.", "The values without an axis are for grains of all orientations side by side.", "While one sign of carrier conducts, the coefficient depends on how the relaxation time changes with energy, and not on its length. The second set of values has scattering in proportion to the density of states, which in doped crystals missed measurements by more, nearly always falling short, and sometimes had the wrong sign.", "The highest power factor is sought among the dopings of 10¹⁷ to 10²¹ per cm³ that give the coefficient the carriers' own sign, and leave the Fermi level within 0.5 eV of the gap.", "Doping only moves the Fermi level in the static crystal's bands, which is crude at 10²¹ per cm³. Phonon drag and polarons are left out, and whether the crystal can be so doped or so heated isn't calculated.", "The remaining notes are on the crystal's structure and ground state.", "Without spin–orbit coupling, the gap in r²SCAN of a compound of Pb, Bi or Po can be far wider than the real one, as it is in PbTe and Bi₂Te₃.", "With spin–orbit coupling a gap in r²SCAN is usually too narrow, so it needn't be nearer the real one than the gap without."], "caution": "Some of these results are doubtful; see the notes after them.", "structure": {"cell": {"a": 6.153, "c": 7.552}, "sites": [["Pb", "4a", 0, 0, 0.25], ["S", "8h", 0.1194, 0.6194, 0]], "relaxed_in": "r²SCAN", "starting_structure": "a calculated one from the Materials Project"}, "values": {"net_doping_per_cm3": [1e+18, 1e+19, 1e+20, 1e+21], "seebeck_coefficient_microvolt_per_K": {"300 K": [-108, -190, -68, null], "600 K": [-61, -150, -123, -34], "900 K": [-50, -96, -156, -52]}, "seebeck_coefficient_with_scattering_by_density_of_states_microvolt_per_K": {"300 K": [68, -96, -34, null], "600 K": [72, 24, -62, 27], "900 K": [58, 45, -54, 22]}, "seebeck_coefficient_by_axis_microvolt_per_K": {"a": {"300 K": [-132, -192, -67, null], "600 K": [-85, -166, -123, -30], "900 K": [-64, -110, -156, -47]}, "c": {"300 K": [-65, -185, -68, null], "600 K": [-21, -120, -124, -42], "900 K": [-26, -72, -156, -61]}}, "conductivity_over_relaxation_time_1e18_per_ohm_m_s": {"300 K": [0.51, 1.5, 12, null], "600 K": [1.8, 2.2, 11, 61], "900 K": [3.6, 3.8, 11, 57]}, "conductivity_over_relaxation_time_by_axis_1e18_per_ohm_m_s": {"a": {"300 K": [0.49, 1.5, 12, null], "600 K": [1.7, 2.2, 12, 59], "900 K": [3.4, 3.6, 11, 55]}, "c": {"300 K": [0.56, 1.4, 12, null], "600 K": [2.0, 2.3, 11, 66], "900 K": [4.0, 4.1, 11, 62]}}, "undoped_seebeck_coefficient_microvolt_per_K": {"300 K": -48, "600 K": -47, "900 K": -44}, "undoped_seebeck_coefficient_with_scattering_by_density_of_states_microvolt_per_K": {"300 K": 94, "600 K": 75, "900 K": 59}, "undoped_seebeck_coefficient_by_axis_microvolt_per_K": {"a": {"300 K": -76, "600 K": -72, "900 K": -58}, "c": {"300 K": -4, "600 K": -7, "900 K": -21}}, "undoped_conductivity_over_relaxation_time_1e18_per_ohm_m_s": {"300 K": 0.48, "600 K": 1.8, "900 K": 3.6}, "undoped_conductivity_over_relaxation_time_by_axis_1e18_per_ohm_m_s": {"a": {"300 K": 0.45, "600 K": 1.6, "900 K": 3.3}, "c": {"300 K": 0.55, "600 K": 2.1, "900 K": 4.0}}, "undoped_carriers_of_each_sign_per_cm3": {"300 K": 1.6e+18, "600 K": 6.6e+18, "900 K": 1.5e+19}, "fermi_level_above_the_conduction_band_bottom_eV": {"300 K": [-0.03, 0.02, 0.15, null], "600 K": [-0.06, -0.02, 0.13, 0.49], "900 K": [-0.08, -0.06, 0.1, 0.47]}, "conductivity_mass_in_electron_masses": {"300 K": [0.2, 0.2, 0.23, null], "600 K": [0.22, 0.22, 0.25, 0.46], "900 K": [0.25, 0.25, 0.27, 0.49]}, "seebeck_mass_in_electron_masses": {"300 K": [0.47, 0.47, 0.5, null], "600 K": [0.49, 0.49, 0.51, 0.57], "900 K": [0.51, 0.51, 0.53, 0.59]}, "highest_power_factor_over_relaxation_time_1e10_W_per_m_K2_s": {"300 K": 6.7, "600 K": 17, "900 K": 29}, "doping_at_that_power_factor_per_cm3": {"300 K": 3e+19, "600 K": 1e+20, "900 K": 2e+20}, "seebeck_coefficient_at_that_power_factor_microvolt_per_K": {"300 K": -125, "600 K": -125, "900 K": -127}, "gap_of_these_bands_eV": 0.04}, "ground_state": {"method": "r²SCAN", "program": "dft", "energy_above_hull_meV_per_atom": 45, "magnetic_order": "none"}, "notes_on_the_results": {"notes": ["The undoped crystal's own electrons and holes change the coefficient by 10 μV/K or more up to 10¹⁹ per cm³ at 300 K, up to 10¹⁹ at 600 K and up to 10²⁰ at 900 K, and the second set's often at heavier doping and lower temperature too. Those values hang on the gap, and on giving electrons and holes the same relaxation time. r²SCAN usually makes a gap too narrow. HSE06 gives these bands a gap of 0.25 eV.", "The bands have a gap of 0.04 eV, against a gap of 0.28 eV without spin–orbit coupling. A narrow gap or an overlap can change much with the method, and these results with it.", "Within 0.3 eV of their bottom, the conduction bands have minima at a point near k = (0.76, 0.24, 0) (4 valleys). Here k is in the reciprocal axes of the conventional cell. Valleys with a barrier of under 15 meV between them count as one.", "The undoped values hang on the gap, and the coefficient above all on the assumption that electrons and holes have the same relaxation time. At 300, 600 and 900 K the two sets disagree even in its sign, so the bands alone don't settle it.", "A null Seebeck coefficient at one doping is where the Fermi level would lie over 0.5 eV beyond the gap, which wasn't calculated."]}, "run_times": {"this_property": ["r²SCAN+SOC single point with band energies, 3 runs (6 atoms, 5×5×5 k-mesh): from 7 s (bands at 40 k-points) to 12 s (bands at 148 k-points) on 16 vCPUs (AMD EPYC), summing to 26 s.", "r²SCAN+SOC single point with band energies (6 atoms, 5×5×5 k-mesh, bands at 27 k-points): 11 s on 4 vCPUs (AMD EPYC).", "BoltzTraP2, band interpolation and Boltzmann transport (6 atoms, 5 bands, 242 irreducible k-points): 12 s on 4 vCPUs (AMD EPYC).", "BoltzTraP2, band interpolation and search for valleys (6 atoms, 5 bands, 242 irreducible k-points): 8 s on 4 vCPUs (AMD EPYC).", "Together these used 9.0 vCPU-minutes."]}}